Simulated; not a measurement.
{"material": "amorphous Hf₀.₆P₀.₄O₂.₂ on GaN", "family": "amorphous insulators on GaN and silicon carbide", "design": {"channel": "GaN", "host": "Hf", "guest": "P", "share": 0.4, "nitrogen": 0}, "what": "one cell of amorphous Hf₀.₆P₀.₄O₂.₂", "formula": "Hf18O66P12", "method": "Quenched from the melt with the learned potential PET-MAD, which also gave the vibrations, and relaxed with its cell in r²SCAN (our DFT code). The gap with vibrations is from one snapshot, so its difference from the gap at rest is noisy. A gap is at Γ. It passes over one filled level for every 20 anions, and up to as many empty ones that are spread over fewer than ten atoms. The optical permittivity is from r²SCAN in VASP.", "check_against_measurements": {"summary": "Barriers for holes were compared with 18 photoemission values from three groups, mostly of simple oxides on GaN. A change of insulator within one group's values was 0.63 eV off, against 1.03 eV for predicting no change, but among the metal oxides alone it was hardly better than predicting no change. Barriers for electrons failed the same check (1.6 eV off, no better than no change), and oxynitrides, the interface's own dipole and the other properties are unchecked.", "properties": {"barrier for holes": {"bar": "missed, with an error in a change of 0.63 eV, where 0.5 was allowed and predicting no change gives 1.03", "least_change_taken_as_resolved": "0.65 eV"}}, "failed": {"barrier for electrons": "an error in a change of 1.63 eV, against a bar of 0.50 and 1.60 for predicting no change"}}, "known_limit": "Against 12 measured cases on GaN and SiC, ten of this method's conduction edges were within about 0.8 eV, as often high as low. MgO's was about 3 eV too low, and that of an oxide of Al and Ti 1.5 eV too high. So a change in the barrier for electrons between insulators was no better than predicting none.", "caveats": ["By our own rule, a cell is partly crystallised if its cations' strongest Bragg peak is over half a perfect crystal's. Glassy ones have 0.15 to 0.4 of it, and some lie between.", "The hybrid's gaps of these glasses can miss those of real films by about 2 eV either way. Silica's is 9.9 eV against a measured 8.9 (Afanas'ev and Stesmans, 2000), and MgO's barriers on GaN are 2.3 eV for holes and 0.1 for electrons, against a measured 1.2 and 2.8 (Supardan and colleagues, 2019)."], "quench_ps": 13.8, "partly_crystallised": false, "density_g_cm3": 5.689, "optical_permittivity_zz": 3.029, "gap_ev": {"r2scan": 5.369, "hse06": 6.498, "dielectric_dependent_pbe0": 8.063, "dielectric_dependent_pbe0_with_vibrations": 7.461}, "cations": {"Hf": {"anions_around": 6.0, "median_bond_angstrom": 2.091}, "P": {"anions_around": 4.0, "median_bond_angstrom": 1.532}}, "largest_force_left_ev_angstrom": 0.075, "structure_from_learned_potential": {"lattice_angstrom": [[11.267, 0.0, 0.0], [0.0, 11.267, 0.0], [0.0, 0.0, 11.267]], "sites_fractional": [["Hf", 0.4588, 0.2706, 0.0684], ["O", 0.8843, 0.0034, 0.016], ["Hf", 0.7225, 0.6756, 0.9116], ["O", 0.5629, 0.5967, 0.9349], ["O", 0.6399, 0.6516, 0.554], ["O", 0.2983, 0.239, 0.0256], ["Hf", 0.2971, 0.3493, 0.3588], ["Hf", 0.642, 0.84, 0.5437], ["Hf", 0.9207, 0.9611, 0.1842], ["Hf", 0.9319, 0.5292, 0.7222], ["P", 0.6291, 0.6278, 0.6875], ["P", 0.9126, 0.7132, 0.4821], ["P", 0.2569, 0.6264, 0.2965], ["O", 0.304, 0.4384, 0.7309], ["O", 0.0179, 0.7589, 0.4063], ["O", 0.4968, 0.4656, 0.0969], ["O", 0.9975, 0.5905, 0.0609], ["O", 0.8911, 0.6794, 0.8507], ["Hf", 0.8312, 0.0672, 0.6231], ["O", 0.2108, 0.7481, 0.9324], ["O", 0.6998, 0.4612, 0.272], ["O", 0.7504, 0.0194, 0.2246], ["O", 0.7648, 0.2324, 0.6472], ["O", 0.9255, 0.3739, 0.0501], ["O", 0.3126, 0.6144, 0.6005], ["O", 0.3022, 0.9767, 0.0427], ["Hf", 0.5351, 0.5271, 0.2661], ["O", 0.7838, 0.0716, 0.443], ["O", 0.8746, 0.4052, 0.8431], ["P", 0.4736, 0.501, 0.9633], ["O", 0.592, 0.3754, 0.6163], ["O", 0.28, 0.7222, 0.3895], ["O", 0.1902, 0.0116, 0.7478], ["O", 0.813, 0.4373, 0.5677], ["O", 0.2154, 0.5062, 0.3532], ["Hf", 0.6558, 0.8321, 0.1971], ["O", 0.5081, 0.5734, 0.7141], ["O", 0.1291, 0.4114, 0.1055], ["O", 0.8215, 0.8088, 0.5037], ["O", 0.9373, 0.2751, 0.3336], ["P", 0.6871, 0.0508, 0.3484], ["O", 0.0038, 0.0017, 0.6089], ["O", 0.1522, 0.1613, 0.5961], ["O", 0.9622, 0.4932, 0.2396], ["Hf", 0.4239, 0.4638, 0.592], ["O", 0.3105, 0.3295, 0.5334], ["O", 0.0249, 0.8964, 0.8774], ["Hf", 0.1312, 0.2521, 0.001], ["O", 0.8832, 0.0568, 0.8022], ["O", 0.7716, 0.5239, 0.0012], ["P", 0.4392, 0.9748, 0.0286], ["O", 0.8394, 0.8126, 0.247], ["O", 0.0631, 0.0999, 0.9335], ["O", 0.3665, 0.6039, 0.2233], ["O", 0.4126, 0.3077, 0.2359], ["O", 0.7199, 0.7886, 0.0396], ["O", 0.4451, 0.9251, 0.8992], ["Hf", 0.0361, 0.7278, 0.9434], ["O", 0.0116, 0.8176, 0.1113], ["O", 0.5965, 0.689, 0.2679], ["O", 0.6426, 0.7502, 0.7503], ["O", 0.4968, 0.099, 0.0375], ["P", 0.0341, 0.1919, 0.2848], ["O", 0.7308, 0.5558, 0.7429], ["P", 0.0076, 0.4653, 0.1136], ["P", 0.137, 0.0287, 0.6217], ["O", 0.0443, 0.4256, 0.632], ["O", 0.0341, 0.1867, 0.1485], ["Hf", 0.8308, 0.4236, 0.3733], ["O", 0.1268, 0.3092, 0.8402], ["O", 0.7119, 0.3056, 0.442], ["Hf", 0.2681, 0.6126, 0.7875], ["O", 0.59, 0.1349, 0.3299], ["Hf", 0.1744, 0.3258, 0.675], ["Hf", 0.31, 0.7908, 0.5515], ["O", 0.1561, 0.2354, 0.3303], ["O", 0.6375, 0.9186, 0.3754], ["Hf", 0.2645, 0.9046, 0.8706], ["O", 0.5037, 0.8968, 0.1194], ["O", 0.1525, 0.668, 0.2211], ["O", 0.9525, 0.6601, 0.5987], ["O", 0.4831, 0.3745, 0.913], ["O", 0.7226, 0.3025, 0.9834], ["O", 0.4497, 0.4715, 0.4135], ["P", 0.9609, 0.0167, 0.9037], ["O", 0.2972, 0.7903, 0.7345], ["O", 0.866, 0.6125, 0.3963], ["O", 0.2067, 0.9437, 0.541], ["P", 0.7143, 0.3362, 0.5739], ["P", 0.8073, 0.3991, 0.9617], ["Hf", 0.9759, 0.6896, 0.2418], ["O", 0.6963, 0.968, 0.6447], ["O", 0.3512, 0.5538, 0.939], ["O", 0.0928, 0.5951, 0.8069], ["O", 0.0061, 0.0595, 0.3141], ["O", 0.4686, 0.8453, 0.5444]]}, "structure_after_r2scan": {"lattice_angstrom": [[10.886, 0.528, 0.04], [0.528, 11.017, -0.393], [0.04, -0.393, 11.334]], "sites_fractional": [["Hf", 0.5239, 0.2849, 0.0313], ["O", 0.8803, 0.0483, 0.046], ["Hf", 0.693, 0.6966, 0.9106], ["O", 0.5261, 0.6336, 0.9195], ["O", 0.6487, 0.6623, 0.5478], ["O", 0.3471, 0.2844, 0.0217], ["Hf", 0.3739, 0.2966, 0.3467], ["Hf", 0.6273, 0.8606, 0.5668], ["Hf", 0.8974, 0.976, 0.2018], ["Hf", 0.9238, 0.5266, 0.7263], ["P", 0.6207, 0.6381, 0.675], ["P", 0.9112, 0.7155, 0.4939], ["P", 0.2623, 0.5858, 0.2929], ["O", 0.3138, 0.424, 0.7307], ["O", 0.0133, 0.7603, 0.418], ["O", 0.5214, 0.4822, 0.073], ["O", 0.9657, 0.596, 0.0659], ["O", 0.8684, 0.6754, 0.8555], ["Hf", 0.8123, 0.0724, 0.6597], ["O", 0.1835, 0.7752, 0.938], ["O", 0.7274, 0.4498, 0.2655], ["O", 0.72, 0.0553, 0.2634], ["O", 0.7909, 0.2509, 0.6513], ["O", 0.8943, 0.3796, 0.0609], ["O", 0.2812, 0.592, 0.6026], ["O", 0.3029, 0.0497, 0.0202], ["Hf", 0.5472, 0.5063, 0.2557], ["O", 0.7294, 0.0728, 0.4873], ["O", 0.8745, 0.4006, 0.8461], ["P", 0.4701, 0.5186, 0.951], ["O", 0.6048, 0.3786, 0.6006], ["O", 0.279, 0.6753, 0.3997], ["O", 0.1701, 0.9966, 0.7335], ["O", 0.8261, 0.4455, 0.5621], ["O", 0.2463, 0.4521, 0.3209], ["Hf", 0.6319, 0.8348, 0.2118], ["O", 0.4932, 0.5948, 0.686], ["O", 0.1169, 0.4095, 0.0432], ["O", 0.8134, 0.8207, 0.5248], ["O", 0.0005, 0.2825, 0.3495], ["P", 0.6433, 0.0656, 0.3819], ["O", 0.9818, 0.0072, 0.6046], ["O", 0.1531, 0.14, 0.5748], ["O", 0.9809, 0.4848, 0.2339], ["Hf", 0.4221, 0.4513, 0.5857], ["O", 0.3341, 0.3047, 0.5233], ["O", 0.9498, 0.8895, 0.8851], ["Hf", 0.191, 0.2247, 0.995], ["O", 0.8823, 0.0975, 0.831], ["O", 0.7368, 0.533, 0.9882], ["P", 0.4438, 0.9966, 0.0205], ["O", 0.8172, 0.8268, 0.2623], ["O", 0.085, 0.0503, 0.9452], ["O", 0.3738, 0.5871, 0.2148], ["O", 0.4973, 0.3176, 0.2093], ["O", 0.7029, 0.8087, 0.0478], ["O", 0.4374, 0.9044, 0.9116], ["Hf", 0.0118, 0.7305, 0.9526], ["O", 0.9959, 0.8229, 0.1272], ["O", 0.5934, 0.681, 0.2538], ["O", 0.625, 0.7656, 0.7444], ["O", 0.5293, 0.0964, 0.0024], ["P", 0.0872, 0.1877, 0.2758], ["O", 0.717, 0.5575, 0.7391], ["P", 0.9977, 0.4623, 0.0987], ["P", 0.1221, 0.0157, 0.6088], ["O", 0.0536, 0.4053, 0.6557], ["O", 0.0816, 0.2104, 0.145], ["Hf", 0.8606, 0.4219, 0.3701], ["O", 0.1827, 0.2376, 0.8255], ["O", 0.751, 0.2949, 0.4336], ["Hf", 0.2566, 0.606, 0.7879], ["O", 0.53, 0.1564, 0.3828], ["Hf", 0.1991, 0.2981, 0.6688], ["Hf", 0.3005, 0.7666, 0.5559], ["O", 0.2226, 0.1909, 0.3144], ["O", 0.599, 0.9322, 0.3872], ["Hf", 0.2472, 0.9145, 0.872], ["O", 0.4793, 0.9351, 0.1338], ["O", 0.1481, 0.6408, 0.2289], ["O", 0.9544, 0.655, 0.604], ["O", 0.5074, 0.3975, 0.8807], ["O", 0.7136, 0.3031, 0.9729], ["O", 0.4692, 0.4513, 0.4084], ["P", 0.9492, 0.0253, 0.9248], ["O", 0.2865, 0.7801, 0.7392], ["O", 0.8669, 0.6162, 0.3997], ["O", 0.1824, 0.912, 0.5255], ["P", 0.7372, 0.3407, 0.5636], ["P", 0.795, 0.4038, 0.9576], ["Hf", 0.9689, 0.6906, 0.25], ["O", 0.6712, 0.9848, 0.6878], ["O", 0.3317, 0.5547, 0.9444], ["O", 0.0813, 0.5939, 0.8196], ["O", 0.0308, 0.0622, 0.2862], ["O", 0.4523, 0.8407, 0.5547]]}, "run_times": ["r²SCAN and HSE06 on the channel's crystal in our DFT code (4 atoms): 11 s on 16 vCPUs (Intel Xeon).", "melt, quench and vibrations of the glass with PET-MAD, 6 runs (96 atoms): 1,953 to 2,842 s each on 4 vCPUs (AMD EPYC).", "r²SCAN relaxation of the glass in our DFT code, 6 runs (96 atoms): 174 to 412 s each on 16 vCPUs (AMD EPYC, Intel Xeon).", "levels of the glass in our DFT code, once with HSE06 and twice with dielectric-dependent PBE0, 6 runs (96 atoms): 383 to 641 s each on 16 vCPUs (AMD EPYC, Intel Xeon).", "melt and quench of the insulator on the channel with PET-MAD, 10 runs (289 atoms): 849 to 1,989 s each on 16 vCPUs (AMD EPYC, Intel Xeon).", "r²SCAN relaxation of the stack in our DFT code, 10 runs (379 atoms): 580 to 1,267 s each on 16 vCPUs (Intel Xeon)."]}